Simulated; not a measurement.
{"material": "amorphous SiO₂/largely crystalline HfO₂ with an oxide layer of 50% Rb and 50% Zr", "family": "dipole layers between amorphous silica and largely crystalline hafnia", "design": {"dopant": "Rb", "codopant": "Zr", "share": 50}, "added_cations_1e14_per_cm2": {"Rb": 3.63, "Zr": 3.63}, "method": "Learned potentials made this structure. NEP89 quenched the two films, and PET-MAD relaxed them, and then, with every mass set to 25 u, melted the middle of the stack at 5000 K, held it at 3200 K for 4.5 ps, cooled it to 1400 K in 9 ps and then to 100 K, and relaxed it. r²SCAN at 500 eV (PAW, Γ point, dipole correction) then relaxed it for up to 12 steps, towards 0.12 eV/Å. Atoms tagged 0 stayed where the potentials put them, and those tagged 2 moved as one body. The undoped stacks' and crystalline oxides' values were calculated beforehand in the DFT code, with the same PAW files. A threshold shift is the vacuum step of a blank, which is the same stack with a layer of HfO₂, less this stack's.", "check_against_measurements": "This method missed its check: for six elements, differences between mean shifts were 0.32 V off, where 0.25 was allowed and predicting no change gives 0.44. That supports a large change's direction, and not its size. The other quantities are unchecked. No measured shift was compared for Rb. No measured shift was compared for Zr.", "limits": "There is no silicon channel, gate metal or fixed charge, and the layer was put at the interface by hand. The potentials have no explicit long-range electrostatics. PET-MAD's energies favour large dipoles more than r²SCAN's do, so it probably exaggerates differences between layers. The slab's free faces can set its gap. The melt's height is fixed by an assumed volume for each oxide, which the added thickness mostly repeats.", "note": "This is one small glass. Its step scatters from glass to glass by 0.6 to 1.2 V, depending on the layer, so only the mean of many is a prediction. A state's shares are as the DFT code divides it among the atoms, and another division would give other shares.", "zero_of_the_shifts": "The blank only adds HfO₂ to HfO₂, which should shift nothing, yet its vacuum step lies 0.26 ± 0.05 V from that of the stack with no layer, for an unknown cause. So the zero of these shifts is unsure by about that much, and those from the blank were mostly more negative than the measured ones.", "threshold_shift_of_all_cells_V": {"mean": -1.13, "standard_error": 0.084, "cells": 127, "mean_from_the_stack_with_no_layer": -0.869}, "r2SCAN": {"vacuum_step_hafnia_less_silica_eV": -0.828, "slab_gap_eV": 4.452, "highest_filled_state_shares": {"Si": 0.0, "O": 0.95, "Hf": 0.05, "Zr": 0.0, "Rb": 0.0}, "lowest_empty_state_shares": {"Si": 0.08, "O": 0.57, "Hf": 0.06, "Zr": 0.12, "Rb": 0.17}, "threshold_shift_V": -0.652, "largest_force_left_eV_per_angstrom": 0.114, "dopants": {"Rb": {"effective_coordination_number": 5.48, "oxygen_bond_angstrom": 2.939, "share_of_its_oxygens_on_Si": 0.45, "share_of_its_oxygens_on_Hf": 0.55}, "Zr": {"effective_coordination_number": 4.67, "oxygen_bond_angstrom": 2.046, "share_of_its_oxygens_on_Si": 0.44, "share_of_its_oxygens_on_Hf": 0.56}}, "Si_O_Si_bridges": 43, "oxygens_on_one_Si": 9, "O_O_bonds": 0}, "structure_from_the_learned_potentials": {"cell_angstrom": [10.5, 10.5, 29.0], "elements": "Si O Si O O O O O O Si O O Si O O O Si O O O Si O O O Si O O O O O Si O Si Si Si Si Si Si O O O O O Si Si O O O Si O O Si O Si Si O O Si O Si O O O O Si O O O O O Si O O Hf O O O O O O O O Hf Hf O Hf O O Hf O O O O O O O O O Hf Hf Hf Hf Hf Hf Hf O Hf O O O O O Hf Hf Hf Hf O O O Hf O O O Hf O O O Hf O O O O O Hf Hf O O O O Hf O Hf O O Zr O O Rb O O O Zr O O Zr Rb O Rb Zr O O Rb", "tags": "001010011000010001111111000001010000111000110110110101100110010001101110211221221112112121212112221212111221111211212211222211222212122112121221111111111111111111", "positions_angstrom": [[4.132, 8.754, 5.762], [2.688, 8.373, 5.06], [8.531, 7.884, 11.175], [7.721, 10.191, 6.123], [8.115, 6.744, 12.282], [3.812, 10.216, 6.37], [1.936, 1.716, 5.88], [4.227, 2.355, 10.165], [3.861, 8.886, 12.357], [5.612, 3.394, 6.474], [0.353, 2.418, 7.97], [10.269, 0.332, 6.476], [8.254, 7.881, 8.297], [9.678, 3.164, 10.073], [8.756, 3.938, 7.732], [3.432, 5.638, 8.18], [9.342, 2.672, 8.563], [7.902, 9.265, 11.601], [1.98, 7.136, 12.096], [6.976, 2.454, 10.268], [3.477, 7.495, 11.577], [5.476, 4.527, 10.646], [1.608, 2.283, 10.824], [1.304, 6.27, 9.724], [0.407, 1.832, 6.432], [3.043, 1.366, 8.15], [9.001, 9.326, 8.28], [4.945, 4.82, 6.05], [0.233, 7.231, 5.381], [10.161, 7.905, 11.06], [9.237, 6.753, 5.82], [3.465, 7.612, 9.951], [8.638, 3.799, 6.105], [2.546, 6.866, 8.805], [3.883, 5.871, 6.625], [1.753, 7.31, 5.907], [0.71, 6.679, 11.175], [9.005, 2.794, 13.436], [5.664, 0.54, 8.862], [9.83, 2.774, 5.604], [2.514, 5.866, 5.73], [5.71, 3.415, 8.078], [9.647, 0.814, 10.945], [3.071, 2.457, 11.452], [7.04, 8.724, 5.904], [3.408, 3.884, 12.123], [6.091, 3.405, 18.547], [8.46, 1.379, 8.086], [5.71, 3.217, 9.695], [10.397, 2.688, 12.64], [4.424, 7.41, 6.65], [9.182, 5.786, 13.054], [5.634, 8.903, 5.1], [4.845, 4.741, 12.149], [10.493, 2.17, 11.085], [9.16, 6.843, 7.443], [8.917, 5.226, 5.392], [4.186, 0.838, 9.189], [7.947, 7.346, 9.765], [3.354, 1.25, 6.581], [6.888, 8.104, 7.425], [10.45, 5.531, 12.043], [7.098, 3.296, 5.808], [4.581, 2.198, 6.07], [8.854, 0.055, 7.236], [3.498, 10.385, 10.308], [7.891, 1.763, 12.922], [1.863, 7.658, 7.527], [5.653, 4.297, 13.456], [4.462, 6.354, 12.204], [4.163, 10.403, 11.795], [8.114, 7.74, 5.157], [9.158, 1.543, 23.886], [6.754, 1.499, 18.191], [8.341, 4.973, 20.208], [6.349, 1.54, 23.936], [9.159, 5.045, 23.883], [8.085, 10.341, 18.217], [1.419, 3.292, 22.124], [3.914, 8.541, 23.887], [5.307, 5.267, 19.794], [0.424, 6.336, 19.079], [1.368, 8.541, 18.577], [10.453, 10.29, 23.512], [6.438, 2.136, 16.182], [4.361, 3.358, 19.785], [3.909, 1.548, 23.882], [8.193, 4.872, 16.45], [7.786, 1.542, 22.413], [5.328, 8.643, 19.914], [3.95, 6.791, 21.927], [5.588, 4.915, 16.293], [9.165, 8.543, 23.886], [5.558, 10.265, 17.914], [5.521, 7.067, 17.995], [3.906, 5.045, 23.887], [6.348, 5.041, 23.937], [3.944, 3.298, 21.927], [6.533, 5.321, 18.034], [5.203, 6.792, 23.513], [6.803, 8.67, 18.321], [2.538, 5.043, 22.411], [9.224, 3.103, 19.863], [9.266, 6.877, 19.918], [4.176, 6.956, 19.701], [6.669, 3.292, 22.123], [10.456, 6.792, 23.508], [0.962, 1.995, 16.73], [2.748, 10.292, 18.261], [7.946, 1.526, 20.254], [0.398, 3.581, 18.798], [9.195, 3.291, 21.929], [1.815, 5.059, 18.409], [1.483, 1.522, 18.682], [7.786, 5.042, 22.412], [4.168, 10.313, 19.705], [9.198, 10.29, 21.929], [1.1, 5.042, 23.934], [7.962, 8.571, 20.177], [9.372, 10.324, 19.79], [1.099, 1.541, 23.94], [6.355, 8.543, 23.938], [6.672, 10.291, 22.121], [5.198, 3.292, 23.51], [2.752, 8.523, 20.24], [0.7, 5.044, 16.598], [6.674, 6.793, 22.126], [5.206, 10.29, 23.511], [1.422, 10.292, 22.124], [3.949, 10.289, 21.93], [8.632, 2.592, 17.976], [9.199, 6.793, 21.926], [3.042, 3.3, 18.256], [2.541, 8.543, 22.413], [2.535, 1.542, 22.413], [5.294, 1.49, 19.755], [2.796, 5.066, 20.244], [1.425, 6.794, 22.119], [0.032, 1.51, 20.147], [10.449, 3.291, 23.513], [5.704, 0.212, 11.973], [7.791, 8.542, 22.414], [1.106, 8.54, 23.936], [2.818, 1.549, 20.279], [10.072, 3.392, 16.71], [10.478, 8.591, 20.044], [0.309, 7.985, 16.881], [3.694, 1.471, 15.842], [8.117, 6.757, 18.278], [9.609, 6.517, 14.412], [3.366, 1.202, 12.478], [7.554, 0.757, 11.204], [0.311, 10.342, 18.326], [2.805, 6.877, 18.129], [6.761, 3.829, 15.231], [9.615, 10.412, 15.785], [8.437, 4.356, 13.349], [6.371, 8.353, 13.926], [9.218, 6.885, 16.4], [7.789, 8.236, 16.309], [9.142, 2.635, 15.025], [2.355, 6.584, 15.024]]}, "structure_after_r2SCAN": {"cell_angstrom": [10.5, 10.5, 29.0], "elements": "Si O Si O O O O O O Si O O Si O O O Si O O O Si O O O Si O O O O O Si O Si Si Si Si Si Si O O O O O Si Si O O O Si O O Si O Si Si O O Si O Si O O O O Si O O O O O Si O O Hf O O O O O O O O Hf Hf O Hf O O Hf O O O O O O O O O Hf Hf Hf Hf Hf Hf Hf O Hf O O O O O Hf Hf Hf Hf O O O Hf O O O Hf O O O Hf O O O O O Hf Hf O O O O Hf O Hf O O Zr O O Rb O O O Zr O O Zr Rb O Rb Zr O O Rb", "tags": "001010011000010001111111000001010000111000110110110101100110010001101110211221221112112121212112221212111221111211212211222211222212122112121221111111111111111111", "positions_angstrom": [[4.132, 8.754, 5.762], [2.688, 8.373, 5.06], [8.506, 7.878, 11.139], [7.721, 10.191, 6.123], [8.078, 6.743, 12.225], [3.812, 10.216, 6.37], [1.936, 1.716, 5.88], [4.25, 2.338, 10.145], [3.825, 8.91, 12.344], [5.612, 3.394, 6.474], [0.353, 2.418, 7.97], [10.269, 0.332, 6.476], [8.254, 7.881, 8.297], [9.676, 3.156, 10.072], [8.756, 3.938, 7.732], [3.432, 5.638, 8.18], [9.342, 2.672, 8.563], [7.893, 9.266, 11.558], [1.941, 7.183, 12.054], [6.979, 2.448, 10.22], [3.446, 7.523, 11.554], [5.468, 4.546, 10.605], [1.608, 2.263, 10.799], [1.308, 6.256, 9.702], [0.407, 1.832, 6.432], [3.043, 1.366, 8.15], [9.001, 9.326, 8.28], [4.945, 4.82, 6.05], [0.233, 7.231, 5.381], [10.133, 7.9, 11.0], [9.237, 6.753, 5.82], [3.456, 7.641, 9.929], [8.638, 3.799, 6.105], [2.546, 6.866, 8.805], [3.883, 5.871, 6.625], [1.753, 7.31, 5.907], [0.687, 6.682, 11.135], [8.948, 2.805, 13.361], [5.656, 0.501, 8.795], [9.83, 2.774, 5.604], [2.514, 5.866, 5.73], [5.71, 3.415, 8.078], [9.663, 0.79, 10.903], [3.072, 2.461, 11.411], [7.04, 8.724, 5.904], [3.384, 3.904, 12.047], [5.96, 3.491, 18.422], [8.46, 1.379, 8.086], [5.713, 3.227, 9.685], [10.377, 2.658, 12.629], [4.424, 7.41, 6.65], [9.15, 5.778, 12.974], [5.634, 8.903, 5.1], [4.814, 4.767, 12.091], [10.496, 2.15, 11.072], [9.16, 6.843, 7.443], [8.917, 5.226, 5.392], [4.198, 0.83, 9.169], [7.905, 7.331, 9.741], [3.354, 1.25, 6.581], [6.888, 8.104, 7.425], [10.426, 5.526, 11.976], [7.098, 3.296, 5.808], [4.581, 2.198, 6.07], [8.854, 0.055, 7.236], [3.493, 10.391, 10.284], [7.866, 1.744, 12.842], [1.863, 7.658, 7.527], [5.627, 4.305, 13.375], [4.428, 6.374, 12.156], [4.158, 10.413, 11.768], [8.114, 7.74, 5.157], [9.013, 1.643, 23.726], [6.605, 1.579, 18.063], [8.18, 5.074, 20.032], [6.204, 1.641, 23.776], [9.014, 5.145, 23.724], [7.942, 10.423, 18.063], [1.274, 3.392, 21.965], [3.769, 8.642, 23.727], [5.168, 5.359, 19.653], [0.283, 6.445, 18.911], [1.234, 8.645, 18.431], [10.308, 10.39, 23.353], [6.3, 2.179, 16.062], [4.218, 3.449, 19.632], [3.764, 1.648, 23.722], [8.121, 4.948, 16.344], [7.641, 1.642, 22.253], [5.19, 8.733, 19.767], [3.805, 6.891, 21.767], [5.528, 4.97, 16.176], [9.02, 8.644, 23.727], [5.412, 10.344, 17.78], [5.403, 7.144, 17.858], [3.761, 5.145, 23.728], [6.203, 5.141, 23.778], [3.799, 3.399, 21.767], [6.429, 5.405, 17.925], [5.058, 6.892, 23.353], [6.661, 8.76, 18.185], [2.392, 5.143, 22.251], [9.077, 3.202, 19.711], [9.132, 6.983, 19.768], [4.041, 7.046, 19.549], [6.524, 3.392, 21.964], [10.311, 6.892, 23.349], [0.829, 2.097, 16.583], [2.61, 10.392, 18.09], [7.804, 1.622, 20.097], [0.254, 3.703, 18.663], [9.05, 3.391, 21.77], [1.688, 5.165, 18.261], [1.34, 1.61, 18.526], [7.641, 5.142, 22.253], [4.023, 10.402, 19.547], [9.053, 10.391, 21.769], [0.954, 5.143, 23.774], [7.822, 8.666, 20.025], [9.228, 10.426, 19.635], [0.954, 1.641, 23.78], [6.21, 8.644, 23.779], [6.527, 10.391, 21.961], [5.053, 3.392, 23.351], [2.612, 8.626, 20.074], [0.606, 5.132, 16.456], [6.529, 6.894, 21.966], [5.061, 10.39, 23.351], [1.277, 10.393, 21.965], [3.804, 10.389, 21.77], [8.495, 2.679, 17.835], [9.054, 6.894, 21.767], [2.914, 3.406, 18.091], [2.396, 8.643, 22.253], [2.39, 1.643, 22.254], [5.145, 1.579, 19.61], [2.654, 5.168, 20.086], [1.28, 6.894, 21.959], [-0.114, 1.612, 19.984], [10.304, 3.391, 23.353], [5.702, 0.202, 11.903], [7.645, 8.642, 22.254], [0.96, 8.641, 23.776], [2.676, 1.652, 20.111], [9.951, 3.501, 16.602], [10.332, 8.691, 19.886], [0.214, 8.097, 16.706], [3.515, 1.716, 15.663], [7.997, 6.867, 18.129], [9.568, 6.505, 14.328], [3.381, 1.221, 12.45], [7.564, 0.742, 11.144], [0.167, 10.436, 18.176], [2.68, 6.974, 17.968], [6.71, 3.856, 15.146], [9.477, 10.5, 15.654], [8.395, 4.352, 13.198], [6.292, 8.353, 13.844], [9.124, 6.969, 16.29], [7.697, 8.305, 16.144], [8.984, 2.698, 14.954], [2.217, 6.793, 14.996]]}, "run_times": ["melt and quench of 2 cells with the learned potential PET-MAD, 64 runs (162 atoms): 2,123 to 4,220 s each on 4 vCPUs (AMD EPYC, Intel Xeon).", "r²SCAN relaxation, 127 runs (162 atoms): 100 to 1,238 s each on 16 vCPUs (AMD EPYC, Intel Xeon).", "HSE06 single point, 4 runs (162 atoms): 411 to 592 s each on 16 vCPUs (AMD EPYC)."]}